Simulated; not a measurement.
{"material": "amorphous SiO₂/largely crystalline HfO₂ with an oxide layer of 50% Gd and 50% Ho", "family": "dipole layers between amorphous silica and largely crystalline hafnia", "design": {"dopant": "Ho", "codopant": "Gd", "share": 50}, "added_cations_1e14_per_cm2": {"Gd": 3.63, "Ho": 3.63}, "method": "Learned potentials made this structure. NEP89 quenched the two films, and PET-MAD relaxed them, and then, with every mass set to 25 u, melted the middle of the stack at 5000 K, held it at 3200 K for 4.5 ps, cooled it to 1400 K in 9 ps and then to 100 K, and relaxed it. r²SCAN in VASP at 420 eV (PAW, Γ point, dipole correction) then relaxed it for up to 12 steps, towards 0.12 eV/Å. Atoms tagged 0 stayed where the potentials put them, and those tagged 2 moved as one body. A threshold shift is the vacuum step of a blank, which is the same stack with a layer of HfO₂, less this stack's. The learned potential is poor for open 4f shells, so it melted Y in place of Gd, and only the DFT relaxation tells the two apart. There Gd is trivalent, with its 4f electrons held in the core, so their levels are left out of the gap. The learned potential is poor for open 4f shells, so it melted Y in place of Ho, and only the DFT relaxation tells the two apart. There Ho is trivalent, with its 4f electrons held in the core, so their levels are left out of the gap. Our DFT code has no PAW file of Eu, Gd or Yb with 4f in the core, so VASP calculated these cells. The undoped ones are our DFT code's.", "check_against_measurements": "This method missed its check: for six elements, differences between mean shifts were 0.32 V off, where 0.25 was allowed and predicting no change gives 0.44. That supports a large change's direction, and not its size. The other quantities are unchecked. Measured with Gd alone, in other stacks: about −0.35 V from a cap of unknown dose, though +0.11 V without the gate's silicon overlayer (Caraveo-Frescas et al., Applied Physics Letters, 2012). No measured shift was compared for Ho.", "limits": "There is no silicon channel, gate metal or fixed charge, and the layer was put at the interface by hand. The potentials have no explicit long-range electrostatics. PET-MAD's energies favour large dipoles more than r²SCAN's do, so it probably exaggerates differences between layers. The slab's free faces can set its gap. The melt's height is fixed by an assumed volume for each oxide, which the added thickness mostly repeats.", "note": "This is one small glass. Its step scatters from glass to glass by 0.6 to 1.2 V, depending on the layer, so only the mean of many is a prediction. A state's shares are of its weight inside VASP's PAW spheres, and another division would give other shares.", "caution": "Some of these results are doubtful; see the notes after them.", "zero_of_the_shifts": "The blank only adds HfO₂ to HfO₂, which should shift nothing, yet its vacuum step lies 0.26 ± 0.05 V from that of the stack with no layer, for an unknown cause. So the zero of these shifts is unsure by about that much, and those from the blank were mostly more negative than the measured ones.", "threshold_shift_of_all_cells_V": {"mean": -0.358, "standard_error": 0.07, "cells": 127, "mean_from_the_stack_with_no_layer": -0.099}, "r2SCAN": {"vacuum_step_hafnia_less_silica_eV": -0.071, "slab_gap_eV": 4.127, "highest_filled_state_shares": {"O": 0.95, "Si": 0.0, "Hf": 0.05, "Gd": 0.0, "Ho": 0.0}, "lowest_empty_state_shares": {"O": 0.45, "Si": 0.24, "Hf": 0.08, "Gd": 0.15, "Ho": 0.07}, "threshold_shift_V": -1.555, "largest_force_left_eV_per_angstrom": 0.213, "dopants": {"Gd": {"effective_coordination_number": 5.16, "oxygen_bond_angstrom": 2.263, "share_of_its_oxygens_on_Si": 0.35, "share_of_its_oxygens_on_Hf": 0.65}, "Ho": {"effective_coordination_number": 4.83, "oxygen_bond_angstrom": 2.209, "share_of_its_oxygens_on_Si": 0.57, "share_of_its_oxygens_on_Hf": 0.43}}, "Si_O_Si_bridges": 41, "oxygens_on_one_Si": 14, "O_O_bonds": 0}, "structure_from_the_learned_potentials": {"cell_angstrom": [10.5, 10.5, 29.0], "elements": "O Si O O O O O O O O O O O Si Si Si O O Si Si O O O O Si Si O Si Si O Si O Si O O O O Si O Si Si O O O Si O O O O O Si O O O O O O O Si O Si O Si O O Si Si Si Si O O O O Hf O O O Hf O O O Hf O O Hf O O Hf Hf O O Hf O O O O Hf O O O O Hf Hf O Hf O Hf Hf O Hf O O O Hf O O Hf O O Hf O O O Hf Hf O Hf O O O O Hf Hf O O Hf O O O O O Hf O O O Gd Gd O O O Gd Ho O O Ho O Ho O Ho O Gd O O O", "tags": "10011000111011110011001000001110011011000111110101101001111000011100110012112122211122112221111112212122222121121222112122112111221221122111222111111111111111111111", "positions_angstrom": [[8.56, 8.02, 12.61], [8.002, 7.991, 6.013], [7.133, 3.147, 7.384], [7.773, 6.536, 9.557], [1.611, 3.083, 12.734], [8.863, 3.274, 5.476], [6.727, 7.056, 5.626], [1.797, 2.548, 8.463], [6.153, 9.121, 12.513], [4.579, 9.057, 15.918], [5.016, 5.405, 9.979], [3.029, 1.208, 6.549], [0.053, 9.798, 12.021], [6.544, 10.323, 11.5], [1.123, 3.96, 11.403], [5.561, 7.783, 15.917], [7.755, 9.486, 5.351], [6.931, 1.698, 5.127], [7.641, 3.618, 15.017], [2.777, 8.254, 11.347], [6.109, 5.636, 7.759], [7.339, 0.576, 7.487], [0.201, 2.995, 10.442], [2.779, 5.827, 8.364], [5.842, 5.8, 6.172], [6.678, 1.872, 8.254], [9.803, 2.257, 7.932], [6.895, 0.259, 5.928], [4.903, 9.19, 9.439], [8.69, 4.699, 14.267], [6.964, 7.905, 13.221], [10.271, 7.116, 8.144], [10.006, 3.238, 6.613], [2.499, 4.312, 10.555], [5.885, 1.209, 12.026], [5.298, 10.439, 5.931], [7.486, 3.619, 11.822], [6.262, 2.742, 11.335], [10.113, 4.796, 7.059], [2.876, 5.554, 6.765], [8.895, 7.682, 8.802], [6.746, 2.274, 9.821], [2.464, 8.475, 12.886], [6.166, 10.082, 9.943], [9.122, 9.199, 11.58], [2.256, 0.689, 11.393], [8.03, 8.326, 7.597], [3.124, 4.351, 14.705], [1.516, 6.285, 6.18], [1.626, 8.813, 10.316], [1.114, 10.27, 10.798], [4.183, 9.732, 8.096], [4.837, 3.38, 11.837], [0.881, 2.665, 5.964], [4.234, 6.1, 6.041], [9.233, 8.582, 10.084], [3.056, 6.715, 10.957], [4.065, 9.112, 10.804], [3.344, 5.536, 9.897], [3.01, 3.944, 6.571], [10.464, 6.344, 6.72], [6.355, 4.455, 5.356], [4.367, 0.51, 7.134], [0.189, 5.18, 11.824], [0.328, 0.52, 9.591], [6.143, 6.316, 9.182], [2.219, 2.569, 6.883], [7.271, 3.165, 5.771], [0.393, 2.076, 9.137], [5.471, 7.755, 9.057], [9.401, 7.14, 5.714], [5.075, 1.674, 8.037], [9.138, 2.189, 18.074], [9.347, 10.202, 23.445], [2.723, 9.775, 18.706], [0.427, 10.158, 19.635], [5.846, 8.738, 22.052], [9.512, 6.086, 19.696], [2.347, 0.961, 21.865], [2.347, 3.486, 22.054], [7.597, 0.995, 23.821], [6.038, 0.888, 19.737], [6.391, 7.523, 17.325], [5.89, 2.275, 18.249], [7.596, 7.62, 22.342], [4.095, 6.246, 23.813], [2.087, 7.137, 18.015], [1.638, 3.033, 14.79], [2.347, 10.203, 23.446], [4.098, 9.054, 23.873], [9.345, 0.955, 21.862], [4.188, 3.428, 18.717], [5.825, 9.952, 18.427], [0.713, 4.924, 19.829], [4.126, 1.843, 20.205], [9.492, 7.483, 18.102], [7.558, 3.662, 18.414], [4.097, 0.996, 23.817], [2.347, 8.736, 22.054], [2.733, 4.658, 17.996], [5.847, 6.212, 21.86], [2.415, 6.039, 19.717], [4.096, 2.371, 22.346], [9.346, 3.481, 22.057], [5.847, 4.955, 23.442], [7.594, 3.805, 23.872], [4.095, 7.622, 22.343], [9.396, 0.854, 16.128], [7.596, 9.054, 23.868], [0.832, 8.673, 18.278], [6.545, 6.437, 12.71], [0.598, 3.802, 23.872], [5.689, 4.774, 18.269], [5.848, 10.204, 23.445], [9.348, 8.733, 22.054], [0.594, 6.244, 23.822], [9.298, 0.88, 19.652], [4.152, 7.277, 20.176], [9.35, 6.205, 21.861], [2.202, 0.827, 19.772], [2.341, 6.21, 21.863], [4.097, 3.805, 23.871], [4.071, 4.713, 20.226], [7.505, 8.824, 18.493], [0.596, 7.616, 22.347], [9.401, 4.809, 18.113], [5.781, 6.094, 19.785], [7.439, 7.488, 20.061], [0.597, 9.052, 23.873], [7.596, 6.246, 23.813], [1.362, 9.507, 16.467], [2.346, 4.954, 23.445], [7.596, 2.368, 22.347], [0.668, 7.45, 20.193], [7.65, 4.995, 19.921], [0.597, 2.368, 22.346], [5.846, 3.488, 22.051], [0.596, 1.851, 16.105], [8.967, 10.119, 17.774], [2.649, 1.974, 18.12], [5.849, 0.962, 21.865], [9.347, 4.953, 23.445], [0.594, 0.993, 23.817], [7.62, 2.227, 20.186], [0.579, 2.122, 20.126], [0.669, 3.405, 18.114], [3.274, 0.043, 16.696], [4.684, 6.499, 15.384], [0.628, 6.999, 15.289], [8.14, 10.464, 11.564], [3.593, 1.668, 12.631], [2.5, 5.999, 16.128], [6.845, 7.988, 14.822], [9.576, 10.012, 14.776], [4.928, 5.046, 13.612], [6.174, 3.628, 14.388], [9.483, 5.82, 16.153], [8.22, 2.119, 15.172], [8.581, 5.346, 12.183], [7.726, 10.172, 20.067], [0.836, 8.902, 14.382], [0.776, 4.448, 16.067], [2.953, 1.46, 14.71], [7.634, 4.323, 16.478]]}, "structure_after_r2SCAN": {"cell_angstrom": [10.5, 10.5, 29.0], "elements": "O Si O O O O O O O O O O O Si Si Si O O Si Si O O O O Si Si O Si Si O Si O Si O O O O Si O Si Si O O O Si O O O O O Si O O O O O O O Si O Si O Si O O Si Si Si Si O O O O Hf O O O Hf O O O Hf O O Hf O O Hf Hf O O Hf O O O O Hf O O O O Hf Hf O Hf O Hf Hf O Hf O O O Hf O O Hf O O Hf O O O Hf Hf O Hf O O O O Hf Hf O O Hf O O O O O Hf O O O Gd Gd O O O Gd Ho O O Ho O Ho O Ho O Gd O O O", "tags": "10011000111011110011001000001110011011000111110101101001111000011100110012112122211122112221111112212122222121121222112122112111221221122111222111111111111111111111", "positions_angstrom": [[8.713, 8.261, 12.564], [8.002, 7.991, 6.013], [7.133, 3.147, 7.384], [7.829, 6.522, 9.541], [1.566, 3.218, 12.605], [8.863, 3.274, 5.476], [6.727, 7.056, 5.626], [1.797, 2.548, 8.463], [6.325, 9.41, 12.564], [4.882, 9.311, 15.598], [5.006, 5.627, 9.964], [3.029, 1.208, 6.549], [0.187, 9.95, 11.877], [6.654, 10.564, 11.488], [1.109, 4.026, 11.245], [5.758, 7.989, 15.778], [7.755, 9.486, 5.351], [6.931, 1.698, 5.127], [7.797, 4.071, 14.655], [2.826, 8.184, 11.316], [6.109, 5.636, 7.759], [7.339, 0.576, 7.487], [0.189, 2.966, 10.404], [2.779, 5.827, 8.364], [5.842, 5.8, 6.172], [6.678, 1.872, 8.254], [9.803, 2.257, 7.932], [6.895, 0.259, 5.928], [4.973, 9.217, 9.422], [8.805, 5.185, 13.907], [7.136, 8.134, 13.155], [10.271, 7.116, 8.144], [10.006, 3.238, 6.613], [2.571, 4.215, 10.462], [6.089, 1.479, 12.046], [5.298, 10.439, 5.931], [7.699, 3.873, 11.592], [6.459, 2.954, 11.259], [10.113, 4.796, 7.059], [2.876, 5.554, 6.765], [8.895, 7.682, 8.802], [6.842, 2.33, 9.778], [2.576, 8.502, 12.838], [6.059, 10.286, 9.997], [9.235, 9.381, 11.474], [2.455, 0.721, 11.205], [8.03, 8.326, 7.597], [3.236, 4.744, 14.31], [1.516, 6.285, 6.18], [1.739, 8.804, 10.252], [1.286, 10.3, 10.666], [4.183, 9.732, 8.096], [5.037, 3.648, 11.625], [0.881, 2.665, 5.964], [4.234, 6.1, 6.041], [9.271, 8.611, 10.045], [2.936, 6.603, 11.02], [4.195, 8.847, 10.755], [3.343, 5.534, 9.888], [3.01, 3.944, 6.571], [10.464, 6.344, 6.72], [6.355, 4.455, 5.356], [4.367, 0.51, 7.134], [0.248, 5.337, 11.468], [0.431, 0.484, 9.471], [6.183, 6.404, 9.139], [2.219, 2.569, 6.883], [7.271, 3.165, 5.771], [0.398, 2.056, 9.107], [5.746, 7.915, 8.916], [9.401, 7.14, 5.714], [5.075, 1.674, 8.037], [9.331, 2.706, 17.69], [9.601, 10.735, 23.006], [3.014, 10.23, 18.457], [0.649, 10.717, 19.124], [6.101, 9.271, 21.613], [9.727, 6.642, 19.293], [2.601, 1.494, 21.426], [2.602, 4.019, 21.614], [7.852, 1.528, 23.382], [6.254, 1.406, 19.321], [6.453, 7.833, 17.283], [6.12, 2.754, 17.823], [7.85, 8.152, 21.902], [4.349, 6.779, 23.374], [2.378, 7.604, 17.612], [1.826, 3.364, 14.589], [2.602, 10.736, 23.007], [4.352, 9.587, 23.434], [9.599, 1.488, 21.423], [4.424, 3.927, 18.296], [6.033, 10.475, 17.988], [0.942, 5.488, 19.429], [4.374, 2.372, 19.779], [9.692, 8.07, 17.757], [7.775, 4.167, 18.067], [4.351, 1.529, 23.377], [2.601, 9.269, 21.615], [2.949, 5.117, 17.571], [6.102, 6.745, 21.421], [2.688, 6.53, 19.318], [4.351, 2.904, 21.907], [9.601, 4.014, 21.618], [6.101, 5.488, 23.003], [7.848, 4.338, 23.432], [4.35, 8.155, 21.904], [9.494, 1.359, 15.793], [7.85, 9.586, 23.429], [1.127, 9.131, 17.931], [6.642, 6.762, 12.479], [0.852, 4.336, 23.432], [5.941, 5.23, 17.891], [6.102, 10.737, 23.006], [9.603, 9.266, 21.614], [0.848, 6.777, 23.382], [9.514, 1.384, 19.252], [4.396, 7.788, 19.752], [9.604, 6.738, 21.422], [2.427, 1.343, 19.365], [2.595, 6.743, 21.424], [4.352, 4.338, 23.432], [4.3, 5.226, 19.78], [7.722, 9.338, 18.157], [0.851, 8.149, 21.908], [9.597, 5.359, 17.732], [6.039, 6.651, 19.316], [7.726, 8.013, 19.705], [0.852, 9.585, 23.434], [7.85, 6.78, 23.374], [1.741, 9.988, 16.184], [2.601, 5.487, 23.006], [7.85, 2.901, 21.908], [0.934, 7.995, 19.77], [7.881, 5.54, 19.522], [0.852, 2.9, 21.906], [6.101, 4.021, 21.612], [0.734, 2.235, 15.809], [9.063, 10.673, 17.409], [2.9, 2.445, 17.718], [6.104, 1.495, 21.425], [9.601, 5.486, 23.006], [0.849, 1.526, 23.378], [7.835, 2.742, 19.762], [0.797, 2.63, 19.73], [0.862, 3.924, 17.792], [3.753, 0.418, 16.463], [4.875, 6.745, 15.19], [0.783, 7.473, 15.1], [8.257, 10.643, 11.351], [3.683, 2.021, 12.371], [2.638, 6.415, 15.757], [7.13, 8.067, 14.768], [9.674, 10.437, 14.533], [5.028, 5.404, 13.331], [6.299, 4.042, 14.106], [9.645, 6.264, 15.762], [8.412, 2.588, 14.709], [8.678, 5.664, 11.836], [7.925, 10.68, 19.681], [1.009, 9.381, 14.218], [0.928, 4.887, 15.678], [3.182, 1.828, 14.466], [7.853, 4.739, 16.123]]}, "notes_on_the_results": {"known_limit": "Where our DFT code holds a lanthanide's 4f shell in the core, it uses pslibrary's PAW files with an added f projector. That projector was set by agreement with VASP, so a repeat in VASP isn't wholly independent. "}, "run_times": ["melt and quench of 2 cells with the learned potential PET-MAD, 64 runs (164 atoms): 2,110 to 5,670 s each on 4 vCPUs (AMD EPYC, Intel Xeon).", "r²SCAN relaxation in VASP, 128 runs (164 atoms): 1,532 to 10,243 s each on 16 vCPUs (AMD EPYC, Intel Xeon).", "HSE06 single point in VASP, 4 runs (164 atoms): 1,679 to 2,540 s each on 16 vCPUs (AMD EPYC, Intel Xeon)."]}